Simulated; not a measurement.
{"title": "Electromigration: the electrons' wind on Si as it jumps into a vacancy of Pt2Si", "method": "Plane-wave PAW DFT, at 570 eV with a Fermi–Dirac smearing of 0.1 eV and no spin–orbit coupling, in a cell of 96 sites at the cold lattice. r²SCAN relaxed this named jump's ends, from shaken starts, and its path, by a nudged elastic band of five images that also tried three routes to the side, and searched its start and top for lower electronic states. Other routes through the crystal weren't searched here. On a spline through that band, and with no further relaxation, 19 images gave self-consistent Hamiltonians on 4×4×4 k-points, which the program projected on s, p and d orbitals on 2×2×2. The highest energy is that of a parabola through the top three. The wind is from our own script, and not from that program. It sets each Hamiltonian into the infinite crystal, solves for the scattered waves at the Fermi level (broadened by 0.06 eV) to all orders, fills them as a current would with one relaxation time for all, and sums their work on the atom and its yielding neighbours. Between images it interpolates the Hamiltonians by a cubic, and takes more points of that wherever the force peaks. PBEsol, RPBE and LAK take the same path, scaled to each one's own volume of the crystal, and start from the same spin state. This is a jump in the bulk, whereas atoms in a thin line mostly move along its boundaries and faces. LAK's energies aren't given.", "our tests": "From cells of 64 sites to ones of 108 or 125, r²SCAN's K changed by 1 to 11% for the own atoms of Al, Cu and Mo, by 9 µΩ·cm (over half of a value near zero) for Rh's, and by 40% for Ni in NiAl. From about 100 sites to twice as many, it changed by 7% for that jump and by 4% for one of Al in CuAl2. Twice as many images changed it by 2% or less for Mn in Cu and Nb in Al3Nb, by 3 and 12 µΩ·cm (17% and nearly all, of values near zero) for Ir in IrAl and Rh in RhSi, and by 6 to 48% for Co in Cu, Rh, Ir, W and Co2Si, whose electronic state seems to switch on the way. A band of 11 images changed it by at most 5% in five crooked jumps, and twice the broadening raised Mo's by 11%. On unrelaxed jumps in PBEsol, a rough second route through the program's own linear response gave the force at the top within about 15% in Cu and Al and 35% in Mo. The single relaxation time is untested, and matters most where electrons and holes nearly cancel.", "lab check": "This method missed its lab check. Against 14 firmly measured effective charges times resistivities, nearly all in noble or simple metals, the main method had the wrong sign in 1 (sodium, whose cold cell distorted), and erred by a factor of 1.7 on average, with a wrong sign counted as tenfold. Against 14 less certain ones it had the wrong sign in 4, and the factor was 3.3. In transition metals its sign was wrong in 3 of 4. Most measurements include the direct force, and laboratories differ severalfold. We found none for Ru, Mo, Rh, Ir, W or a compound.", "host": {"formula": "Pt2Si", "structure": "space group I4/mmm", "space group": "I4/mmm (139)", "a, b and c in r²SCAN, Å": [3.945, 3.945, 5.954]}, "jump": {"sites": "from the Si site to another", "length, Å": 4.08, "in units of a, b and c": [-0.5, 0.5, -0.5], "its path, in r²SCAN": "With its copies this jump leads through the whole crystal. The path bends 1.8 Å off the straight line. It passes through a well 0.4 eV deep, and so is really more than one hop."}, "result": {"about": "K is the current's work over the whole jump, divided by the jump's length, the charge e and the current density. It's negative where the atom is pushed along the electrons' flow, towards the anode, and K over the metal's resistivity is the wind's part of this jump's effective charge Z*. The field's direct force isn't in it. An element's measured Z* combines all the jumps that carry it through the crystal, and a solute's also has the flow of vacancies around it.", "the wind's coefficient K, in µΩ·cm, for a current along the jump": {"r²SCAN": 11, "PBEsol": 17, "RPBE": 12, "LAK": 3}, "K with the Fermi level 0.05 eV lower and higher, in r²SCAN": [9, 13], "direction": "The direction is uncertain, as a value lies within 20 µΩ·cm of zero or changes sign with the Fermi level. K's real sign may be the opposite, since this method often had the wrong sign against the few, uncertain measurements in transition metals.", "K for other currents, over the jump's length in their direction, in r²SCAN": {"along c": 69, "across c": -56}, "the size of its mean force at 10 MA/cm², in r²SCAN, eV/µm": 0.011, "the highest energy over the start, with no current, eV": {"r²SCAN": 3.88, "PBEsol": 3.9, "RPBE": 3.41}, "rates": {"about": "The common logarithm of (kT/h) exp(−E/kT), per second, for this jump once the vacancy is there, with the highest energy as E. The prefactor is assumed, so it may be a power of ten or two off. In our tests, larger cells changed such barriers by up to 7%, or by up to about 2.5 powers of ten at 105 °C.", "105 °C": {"r²SCAN": -38.8, "PBEsol": -39.1, "RPBE": -32.6}, "400 °C": {"r²SCAN": -15.9, "PBEsol": -16.1, "RPBE": -12.4}}}, "along the path, in r²SCAN": {"the atom's progress along the jump at each image, Å": [0.07, 0.3, 0.54, 0.78, 1.02, 1.27, 1.51, 1.73, 1.93, 2.12, 2.3, 2.48, 2.69, 2.91, 3.15, 3.39, 3.61, 3.82, 4.01], "energy at each image, eV": [0.0, 0.26, 0.91, 1.8, 2.75, 3.52, 3.87, 3.63, 3.03, 2.67, 2.72, 2.94, 3.03, 2.75, 2.13, 1.37, 0.69, 0.2, 0.0], "K in each stretch between images, µΩ·cm": [-11, -14, -7, 21, 71, 145, 198, 213, 172, 78, 20, -23, -61, -69, -98, -137, -148, -123], "its nearest atoms in r²SCAN, Å": {"at the start": ["2 Pt at 2.45", "3 Pt at 2.47", "1 Pt at 2.48", "2 Pt at 2.50"], "at the top": ["2 Pt at 2.19", "2 Pt at 2.27"]}, "the whole defect's resistivity, µΩ·cm per at.%": {"by our script, with Ziman's formula, along the jump": {"at the start": 4.39, "at the middle image": 8.73}}}, "series": ["The electrons' wind on the host atoms in conductors for wiring"], "structures, in r²SCAN": {"crystal": {"primitive vectors, Å": [[-3.9455, 0.0, 0.0], [0.0, 3.9455, 0.0], [1.9727, -1.9727, -2.9772]], "atoms, Å": ["Si 0 0 0", "Pt -1.9727 0 -1.4886", "Pt 0 1.9727 -1.4886"], "supercell, in primitive vectors": [[-2, -2, -4], [-1, -1, 2], [-3, 1, -2]]}, "the jump's two sites, Å": [[0.0, 0.0, 0.0], [-1.9727, 1.9727, -2.9772]], "the atom and its nearest at the start, from its first site": ["Si -0.025 0.026 -0.06", "Pt -1.973 0.035 -1.539", "Pt -0.034 1.973 -1.54", "Pt 0.008 -1.978 -1.505", "Pt 1.978 -0.008 -1.506", "Pt -1.973 0.009 1.467", "Pt -0.009 1.973 1.468", "Pt -0.01 -1.957 1.465", "Pt 1.957 0.01 1.466", "Si -0.025 3.921 -0.06", "Si -3.922 0.024 -0.06", "Si 3.943 -0.001 -0.005", "Si 0.002 -3.943 -0.005", "Si -1.973 -1.929 -2.982", "Si 1.931 1.973 -2.982", "Si 1.994 -1.993 -2.981", "Si -1.973 1.973 2.973", "Si -1.973 -1.957 2.973", "Si 1.958 1.973 2.973", "Si 1.951 -1.951 2.972"], "the atom and its nearest at the top, from its first site": ["Si -0.138 0.141 -1.918", "Pt -0.039 2.312 -1.638", "Pt -2.309 0.039 -1.636", "Pt 0.03 -2.09 -1.528", "Pt 2.093 -0.031 -1.532", "Si 2.004 2.01 -3", "Si -2.009 -2.004 -2.999", "Pt -1.944 0.002 -4.446", "Pt -0.001 1.947 -4.448", "Si 2.045 -2.046 -2.982", "Pt 1.986 -0.02 -4.463", "Pt 0.02 -1.987 -4.465", "Pt -0.011 1.946 1.388", "Pt -1.947 0.01 1.387", "Pt 1.936 0.009 1.4", "Pt -0.01 -1.935 1.401", "Si -0.004 0.004 -5.943", "Pt -2.046 3.999 -1.504", "Pt -4.001 2.044 -1.502", "Si -0.024 3.998 0.065", "Si -4 0.023 0.063"]}, "run_times": ["r²SCAN relaxation of the perfect crystal (3 atoms): 18 s on 8 vCPUs (AMD EPYC).", "r²SCAN relaxations and nudged elastic band in the DFT code (95 atoms): 9,818 s on 16 vCPUs (Intel Xeon).", "r²SCAN single points along a jump, with their models in local orbitals, in the DFT code (95 atoms): 5,455 s on 32 vCPUs (Intel Xeon).", "PBEsol stresses of the perfect crystal, for its volume, in the DFT code (3 atoms): 26 s on 8 vCPUs (AMD EPYC).", "PBEsol single points along a jump, with their models in local orbitals, in the DFT code (95 atoms): 8,767 s on 32 vCPUs (Intel Xeon).", "RPBE stresses of the perfect crystal, for its volume, in the DFT code (3 atoms): 25 s on 8 vCPUs (AMD EPYC).", "RPBE single points along a jump, with their models in local orbitals, in the DFT code (95 atoms): 7,516 s on 32 vCPUs (Intel Xeon).", "LAK stresses of the perfect crystal, for its volume, in the DFT code (3 atoms): 37 s on 8 vCPUs (AMD EPYC).", "LAK single points along a jump, with their models in local orbitals, in the DFT code (95 atoms): 3,645 s on 32 vCPUs (AMD EPYC).", "r²SCAN residual resistivity in the DFT code (95 atoms): 219 s on 16 vCPUs (Intel Xeon 6975P-C)."]}